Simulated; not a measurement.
{"formula": "ZrTi2Fe4As4", "space_group": "Pm", "property": "orbital make-up of the electronic states", "method": {"name": "r²SCAN, with Löwdin's projections of the states", "program": "our DFT code", "known_error": "In our tests on 61 crystals, our DFT code and VASP agreed within 0.05 eV on a centre and 1 point on a share nine times in ten, but another choice of orbitals often changes a share by 10 to 60% of itself, and typically moves a centre by 0.1 eV, or by 0.3 for an early metal's d and 0.7 for a metal's p."}, "notes": ["Our DFT code projects the states on free atoms' orbitals, made orthogonal by Löwdin's method, and our own script averages over energy, so counts and shares are approximate.", "A shell's centre is the mean energy of the middle 80% of its filled states, over all its element's atoms, and its marks are the means around their 10% and 90% points. Its count includes its share of the bonds, so a formally empty shell has one too.", "Energies are from the Fermi level, and states are counted down to −12 eV, or −17 for Zr 4d, Ti 3d, As 4s and As 4p. A shell may have gaps between its marks, so its centre is a mean and needn't be a level. Weight in a distant band can pull a mark far out, and the centre too.", "Densities of states are of both spins, and are converged to about 5%, except beside narrow peaks and in dips. Those at the Fermi level are averaged over about 0.1 eV, so beside a steep edge they take in its tail.", "The rest of the states lies in shells that aren't named, such as most elements' outer s, or in no orbital, as between the atoms. Most metals' empty p shells aren't projected on, so their neighbours' counts and shares take in part of that weight.", "The remaining notes are on the crystal's structure and ground state.", "r²SCAN puts the magnetic metals Cr, Fe and Co too low in energy beside many of their compounds, so one that has been made can seem unstable, most of all where that element is among its competing phases.", "r²SCAN can give a metal moments that are too large, or that the real one lacks, and can choose the wrong order."], "structure": {"cell": {"a": 6.356, "b": 3.627, "c": 7.518, "beta": 90.51}, "sites": [["Zr", "1a", 0, 0, 0], ["Ti", "1b", 0.1037, 0.5, 0.3475], ["Ti", "1b", 0.5935, 0.5, 0.497], ["Fe", "1a", 0.4148, 0, 0.2296], ["Fe", "1a", 0.9223, 0, 0.6243], ["Fe", "1b", 0.16, 0.5, 0.727], ["Fe", "1b", 0.6773, 0.5, 0.1223], ["As", "1a", 0.308, 0, 0.5488], ["As", "1a", 0.8006, 0, 0.32], ["As", "1b", 0.314, 0.5, 0.0294], ["As", "1b", 0.7636, 0.5, 0.8029]], "relaxed_in": "r²SCAN", "starting_structure": "a calculated one from the Open Quantum Materials Database"}, "values": {"filled_shells": {"Zr 4d": {"electrons_per_atom": 3.3, "centre_eV": -2.89, "lower_mark_eV": -7.6, "upper_mark_eV": -0.7}, "Ti 3d": {"electrons_per_atom": 3.0, "centre_eV": -2.27, "lower_mark_eV": -6.1, "upper_mark_eV": -0.5}, "Fe 3d": {"electrons_per_atom": 6.8, "centre_eV": -2.84, "lower_mark_eV": -4.9, "upper_mark_eV": -1.0}, "As 4s": {"electrons_per_atom": 1.6, "centre_eV": -12.19, "lower_mark_eV": -13.1, "upper_mark_eV": -8.6}, "As 4p": {"electrons_per_atom": 3.9, "centre_eV": -4.32, "lower_mark_eV": -6.4, "upper_mark_eV": -1.7}}, "states_at_the_fermi_level_per_eV_per_atom": 0.4, "mean_states_per_eV_per_atom_in_ranges_from_the_fermi_level": {"−1.5 to 0 eV": 0.61, "−0.3 to 0 eV": 0.37, "0 to 0.3 eV": 0.54, "0 to 1.5 eV": 0.89}, "shares_at_the_fermi_level_percent": {"Fe 3d": 46, "Ti 3d": 30, "Zr 4d": 10, "As 4p": 8, "As 4s": 1, "the rest": 6}, "states_at_the_fermi_level_per_eV_per_atom_of_its_element": {"Zr 4d": 0.42, "Ti 3d": 0.66, "Fe 3d": 0.51, "As 4s": 0.008, "As 4p": 0.09}}, "ground_state": {"method": "r²SCAN", "program": "our DFT code", "energy_above_hull_meV_per_atom": 65, "magnetic_order": "antiferromagnetic"}, "notes_on_the_results": {"notes": ["Within 1.5 eV of the Fermi level the density of states, per eV and atom and averaged over about 0.1 eV, is highest (1.17) at +1.35 eV. Within 1.5 eV of the Fermi level it is lowest (0.33) at −0.20 eV."]}, "run_times": {"this_property": ["Our DFT code, r²SCAN single point with density of states (22 atoms, 180 k-points, 990-point k-mesh for the density of states, spin-polarised): 6.8 min on 16 vCPUs (AMD EPYC)."]}}